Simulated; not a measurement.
{"formula": "Sc2CrAl3", "space_group": "P6_3/mmc", "property": "magnetic moments under pressure", "method": {"name": "r²SCAN, from cells of slightly less and more volume with the shape and atoms relaxed, at 0 K", "program": "dft", "known_error": "In our tests of r²SCAN on three strongly magnetic metals, the net moment's fall with pressure was within 12% of the measured one in two of them, but three times too small in YFe₂, and in 29 crystals whose d ln m/d ln V was 1 or more, another meta-GGA found no magnetic order in half, and typically differed by a factor of two in the rest."}, "notes": ["The remaining notes are on the crystal's structure and ground state.", "r²SCAN can give a metal moments that are too large, or that the real one lacks, and can choose the wrong order."], "structure": {"cell": {"a": 5.391, "c": 8.559}, "sites": [["Sc", "4f", "1/3", "2/3", 0.0582], ["Cr", "2a", 0, 0, 0], ["Al", "6h", 0.832, 0.664, 0.25]], "relaxed_in": "r²SCAN", "starting_structure": "a calculated one from the Alexandria database"}, "values": {"log_moment_slope_with_log_volume": 0.7, "hydrostatic_bulk_modulus_GPa": 93.6}, "ground_state": {"method": "r²SCAN", "program": "dft", "energy_above_hull_meV_per_atom": 0, "magnetic_order": "ferromagnetic"}, "notes_on_the_results": {"notes": ["With 2% less and more volume (steps of 0.02 in ln V), and the shape and atoms relaxed, in the same magnetic order, the pressure changes by +1.95 and −1.79 GPa, which is a bulk modulus of 93.6 GPa. Each 1% of volume changes a by 0.34% and c by 0.31%.", "The integral of the spin density's size, which is 0.82 μB per atom, changes by −1.40% when squeezed and by +1.39% when stretched, so d ln m/d ln V is 0.70. The net moment changes by −0.006 and +0.005 μB per formula unit."]}, "run_times": {"this_property": ["r²SCAN relaxation in a fixed cell, 5 runs (12 atoms, 486 k-points, spin-polarised): from 11 s (1 step) to 18 s (3 steps) on 16 vCPUs (AMD EPYC), summing to 73 s."]}}